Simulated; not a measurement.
{"formula": "CaMn3Br8", "space_group": "R-3m", "property": "refractive index and optical absorption", "method": {"name": "r²SCAN+U+rVV10 by independent particles, moved to HSE06's gap, without excitons, local fields, phonons or spin–orbit coupling", "program": "dft", "known_error": "We have no test on magnets, and in our tests on 54 other crystals with direct gaps over 1.2 eV, it missed the refractive index measured below the gap by 3% on average."}, "notes": ["In a magnet one shift for all transitions is crude, and those within an ion's own shell, which colour many such crystals, are missing. Local fields would lower the index and the absorption most for light polarised perpendicular to its layers. In our tests on four layered semiconductors, that index less the one within the layers was 0.2 to 0.6 too high, so a large birefringence may be half the real one, and a small one many times too small or of the wrong sign.", "The onsets share the error of HSE06's gap. We have no test on such salts of divalent manganese, and in our tests on ten ionic halides without moments, to which it gave 4 to 6 eV, HSE06 was 1.1 to 2.6 eV narrower than the measured band gap.", "The remaining notes are on the crystal's structure and ground state.", "In our tests on five chlorides and bromides, the gap in r²SCAN with a U was up to 1.5 eV too narrow.", "r²SCAN+U+rVV10 can choose the wrong magnetic order, or give one to a crystal that really has none."], "structure": {"cell": {"a": 7.894, "c": 18.83}, "sites": [["Ca", "3a", 0, 0, 0], ["Mn", "9e", 0.5, 0, 0], ["Br", "6c", 0, 0, 0.2534], ["Br", "18h", 0.1584, 0.8416, 0.5849]], "relaxed_in": "r²SCAN+U+rVV10 (U = 1.7 eV on Mn)", "starting_structure": "a guess, made by putting other elements into another crystal's structure, and relaxing or resizing it with learned potentials"}, "values": {"refractive_index_at_long_wavelengths": 1.9, "electronic_permittivity": 3.62, "refractive_index_at_589_nm": 1.94, "refractive_index_at_589_nm_by_polarisation": {"across c": 1.96, "along c": 1.92}, "birefringence_at_long_wavelengths": 0.039, "birefringence_at_589_nm": 0.043, "abbe_number": 31, "onset_of_direct_absorption_at_1_per_μm_eV": 5.15, "onset_above_band_gap_eV": 0.75, "onset_of_direct_absorption_at_10_per_μm_eV": 5.61, "direct_absorption_at_589_nm_per_μm": 0, "efficiency_of_an_ideal_solar_cell_0.5_μm_thick_by_direct_absorption_percent": 0.0}, "ground_state": {"method": "r²SCAN+U+rVV10", "program": "dft", "energy_above_hull_meV_per_atom": 12, "magnetic_order": "antiferromagnetic"}, "notes_on_the_results": {"notes": ["Every transition is moved up by 0.65 eV, which makes the least direct gap 4.41 eV, as in HSE06. That is also its band gap.", "The transition across r²SCAN+U+rVV10's least direct gap is forbidden or nearly so: its Kane energy 2|p|²/m is under 0.01 eV. The first transition at that point whose mean Kane energy is 1 eV or more lies 0.95 eV higher.", "Direct absorption that is under 1 per μm, but can still matter in a thick piece, begins at the least direct gap of 4.41 eV.", "Some polarisation reaches 1 per μm at 5.04 eV, and at 5.17 eV all of them do, a spread of 0.14 eV. By axis, it is first reached at 5.17 eV across c and 5.04 eV along c.", "Up to 11 eV, the mean ε₂, smoothed by 0.1 eV, has peaks of 5.4 at 7.5 eV, 5.9 at 8.8 eV and 5.1 at 9.6 eV.", "The remaining notes are on the crystal's structure and ground state.", "The crystal's relaxation began in space group C2/m with 12 atoms in the primitive cell, and ended within 0.03 Å of the higher symmetry of space group R-3m."]}, "run_times": {"this_property": ["HSE06 single point with band energies (24 atoms, 15 k-points, bands at 7 k-points, spin-polarised): 83 s on 32 vCPUs (Intel Xeon).", "r²SCAN+U+rVV10 single point with independent-particle optics (24 atoms, 64 k-points, 271 bands, k·p interpolation between the k-points, spin-polarised): 2.5 min on 16 vCPUs (AMD EPYC).", "r²SCAN+U+rVV10 single point with independent-particle optics (24 atoms, 64 k-points, 1 k-point for the optics, 99 empty bands, spin-polarised): 44 s on 16 vCPUs (AMD EPYC).", "Together these used 97 vCPU-minutes."]}}